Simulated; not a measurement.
{"formula": "Sr2YSbO6", "space_group": "Fm-3m", "property": "effective masses", "method": {"name": "r²SCAN without spin–orbit coupling or phonons, as the bare bands' conductivity masses, averaged over each edge's carriers at 300 K", "program": "The DFT code and BoltzTraP2 26.3.1", "known_error": "In our tests against HSE06 with spin–orbit coupling, r²SCAN's mean masses were 8% off for the electrons of 12 semiconductors and 13% off for the holes of nine, which were mostly too light."}, "notes": ["The distance to the next band is the least at one k-point, among the states within 0.1 eV of the edge.", "The remaining notes are on the crystal's structure and ground state.", "A real form can lie above another if it is made at high pressure or temperature. DFT can also misrank two forms, as r²SCAN puts rutile above anatase, and hcp Co above bcc.", "The gap in r²SCAN is typically 20 to 30% too narrow, by our tests."], "caution": "The crystal's structure or ground state is in some doubt; see the notes after the results.", "values": {"electron_mass_mₑ": 0.39, "electron_density_of_states_mass_mₑ": 0.38, "effective_density_of_conduction_states_at_300_K_per_cm3": 5.9e+18, "conduction_bottom_at": "Γ", "distance_to_the_next_conduction_band_eV": 0.95, "hole_mass_mₑ": 2.1, "hole_density_of_states_mass_mₑ": 6.2, "effective_density_of_valence_states_at_300_K_per_cm3": 3.8e+20, "valence_top_at": "Γ", "distance_to_the_next_valence_band_eV": 0.0}, "structure": {"cell": {"a": 8.308}, "sites": [["Sr", "8c", 0.25, 0.25, 0.25], ["Y", "4a", 0, 0, 0], ["Sb", "4b", 0.5, 0.5, 0.5], ["O", "24e", 0.2632, 0, 0]], "relaxed_in": "r²SCAN", "starting_structure": "a calculated one from the Materials Project"}, "ground_state": {"method": "r²SCAN", "program": "dft", "energy_above_hull_meV_per_atom": 48, "magnetic_order": "none"}, "notes_on_the_results": {"notes": ["Three bands meet at the valence top.", "The remaining notes are on the crystal's structure and ground state.", "The crystal lies 48 meV per atom above another structure of this formula, one from the Materials Project in space group P2_1/c."]}, "run_times": {"this_property": ["r²SCAN single point with band energies, 4 runs (10 atoms, 4×4×4 k-mesh): from 4 s (bands at 20 k-points) to 14 s (bands at 141 k-points) on 4 vCPUs (AMD EPYC), summing to 29 s.", "r²SCAN single point with band energies, 2 runs (10 atoms, 4×4×4 k-mesh, bands at 320 k-points): 10 s each on 16 vCPUs (AMD EPYC).", "BoltzTraP2, band interpolation and Boltzmann transport (10 atoms, 4 bands, 259 irreducible k-points): 11 s on 4 vCPUs (AMD EPYC).", "Together these used 8.0 vCPU-minutes."]}}